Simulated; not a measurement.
{"formula": "Rh5SnP", "space_group": "P4/mmm", "property": "optical response and colour of a metal", "method": {"name": "r²SCAN", "program": "dft", "known_error": "In our tests on 21 metals, its reflectance near 633 nm missed the measured one by 4 percentage points in the median, but by 19 to 28 in copper, TiN and AuAl₂, and in an earlier test by 38 in VN."}, "notes": ["The spectrum is that of independent particles, without local fields or spin–orbit coupling. The free electrons' damping isn't calculated, but taken as 0.1 eV. The transitions between bands are smeared by 0.1 eV, and their lifetimes, which would smooth peaks and dips, are left out.", "A reflectance is a flat surface's at normal incidence, and the colour is that of its mirror reflection in daylight. They and ε are means over polarisations. The film is free-standing and has that mean ε, and the sunlight is AM1.5G. The sphere is far smaller than the wavelength, and a value for a range is a mean over photon energy. The dip is the lowest clear local minimum from 390 to 750 nm, and its place is only rough.", "The lowest plasmon is taken as the first energy at which ε₁ rises through zero with an ε₂ under 2, or under 5 if that zero is sharp. The strongest peak of energy loss can lie far higher. Over 8 eV ε₁ often grazes zero, so the plasmon can be many eV wide, and another zero could have counted. Its energy hasn't been tested against measurement."], "structure": {"cell": {"a": 3.935, "c": 6.621}, "sites": [["Rh", "1a", 0, 0, 0], ["Rh", "4i", 0, 0.5, 0.2978], ["Sn", "1c", 0.5, 0.5, 0], ["P", "1b", 0, 0, 0.5]], "relaxed_in": "r²SCAN", "starting_structure": "a calculated one from the Alexandria database"}, "values": {"unscreened_plasma_energy_of_free_electrons_eV": 4.3, "least_unscreened_plasma_energy_over_polarisations_eV": 4.11, "polarisation_of_plasmon_and_onset": "none, as they are those of the mean ε", "lowest_plasmon_eV": 21.07, "interband_onset_eV": null, "reflectance_percent": {"450 nm": 60, "550 nm": 59, "633 nm": 53, "650 nm": 53}, "permittivity_at_633_nm": {"ε1": 3.8, "ε2": 22}, "dip_in_reflectance": {"wavelength_nm": 630, "reflectance_percent": 53}, "interband_ε2": {"0.5 eV": 86, "0.75 eV": 73, "1 eV": 47, "1.25 eV": 31, "1.5 eV": 24, "2 eV": 23, "3 eV": 15, "5 eV": 6.8}, "colour_CIELAB": {"L*": 81, "a*": -4, "b*": -2, "C*": 4}, "sunlight_absorbed_by_an_opaque_piece_percent": 37, "daylight_through_a_10_nm_film_percent": 17, "width_of_hyperbolic_range_eV": 0.0, "absorption_of_a_small_sphere_in_water_um2_per_um3": {"400 to 700 nm": 13, "700 to 1350 nm": 5.0}, "mean_interband_ε2_from_800_to_2500_nm": 50}, "ground_state": {"method": "r²SCAN", "program": "dft", "energy_above_hull_meV_per_atom": 67, "magnetic_order": "none"}, "notes_on_the_results": {"notes": ["The free electrons' plasma energy is 4.30 eV (4.4 across c and 4.1 along c). The mean ε₁ first rises through zero at 1.78 eV, but with an ε₂ of 21 that is too damped to count as a plasmon. The lowest zero that is sharp, or has little loss, is the plasmon at 21.07 eV.", "Up to 8 eV, the mean ε₂ of the transitions between bands has a local peak of 28 at 2.2 eV. It is already over 1 at 0.3 eV, the lowest energy that is looked at, so no onset is given. A clear window, in which it stays under 1 just above the plasmon, is looked for only where the plasmon lies under 5 eV.", "At 633 nm, depending on the polarisation, it reflects 55% across c and 49% along c, a contrast of 6 points.", "The absorption of a small sphere of it in water has no strong, clear peak between 0.5 and 5 eV, but rises to 74 μm² per μm³ by 5 eV. The sphere's plasmon needs ε₁ near −3.5 and a small ε₂.", "From 2.17 eV to 2.67 eV, ε₁ is negative for one polarisation and positive for another, and that is the widest of several such stretches. But to count as hyperbolic it has to be larger in size than ε₂ in both, and no such range is 0.05 eV wide. Within that stretch it comes nearest at 2.33 eV, where ε is −7.1 + 28i across c and 5.4 + 21i along c."]}, "run_times": {"this_property": ["r²SCAN single point with independent-particle optics (7 atoms, 576 k-points, 110 bands, k·p interpolation between the k-points): 51 s on 4 vCPUs (AMD EPYC)."]}}